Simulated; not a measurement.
{"formula": "LiPaU2S4", "space_group": "P2/m", "property": "Bader charges", "method": {"name": "r²SCAN, with Bader's analysis of the density", "program": "our DFT code", "known_error": "In our tests on over 100 crystals, our DFT code's and VASP's mean charges of an element differed by 0.01 e in the median, and by about 0.3 e at most, in perchlorates, where our DFT code's match a calculation with all the electrons."}, "notes": ["Sites are numbered by element in the order of the structure's list, and are given only where an element's atoms differ by 0.05 e or more.", "A Bader charge is not an oxidation state: in a salt it's usually smaller, and in an alloy it also counts how the atoms share the space.", "Our own script averages the atoms' charges, and gives any maximum of the density on a bond between two like atoms of a non-metal or metalloid to those atoms.", "Electrons between the atoms, as in an electride, count as an atom's unless the density has a maximum there.", "The values leave out spin–orbit coupling.", "The remaining notes are on the crystal's structure and ground state.", "Few compounds of Pa have been made, so a missing competing phase is likelier than usual.", "A partly filled 5f shell has several states in r²SCAN, and a calculation can end in one that is up to 0.1 eV per atom above the lowest, with another gap and another ranking of the magnetic orders. In our tests, r²SCAN's volumes for metals with moments on uranium, plutonium or americium ran from 6% too small to 15% too large.", "The ground state's moments on protactinium and uranium are the spins alone, without the orbital moments that spin–orbit coupling brings. The real moments on protactinium and uranium, and their order, may be quite different, and in many such metals they vanish.", "DFT can miss strong correlation in the 5f bands of protactinium and uranium, so the real states at the Fermi level may be quite different.", "r²SCAN can give a metal moments that are too large, or that the real one lacks, and can choose the wrong order."], "caution": "The crystal's structure or ground state is in some doubt; see the notes after the results.", "values": {"mean_charges_e": {"Li": 0.91, "Pa": 1.83, "U": 1.61, "S": -1.49}, "charges_of_unlike_sites_e": {"U1": 1.64, "U2": 1.58, "S1": -1.54, "S2": -1.45}, "mean_basin_volumes_Å3": {"Li": 3.8, "Pa": 20.7, "U": 21.4, "S": 25.3}}, "structure": {"cell": {"a": 6.843, "b": 3.908, "c": 6.689, "beta": 109.65}, "sites": [["Li", "1a", 0, 0, 0], ["Pa", "1e", 0.5, 0.5, 0], ["U", "1f", 0, 0.5, 0.5], ["U", "1g", 0.5, 0, 0.5], ["S", "2m", 0.2455, 0, 0.7601], ["S", "2n", 0.24, 0.5, 0.236]], "relaxed_in": "r²SCAN", "starting_structure": "a calculated one from the Alexandria database"}, "ground_state": {"method": "r²SCAN", "program": "our DFT code", "energy_above_hull_meV_per_atom": 38, "magnetic_order": "antiferromagnetic", "kind_of_order_is_decided_in_this_method": false}, "notes_on_the_results": {"notes": ["The remaining notes are on the crystal's structure and ground state.", "The magnetic order is undecided, since the lowest states are too close to rank with confidence."]}, "run_times": {"this_property": ["Our DFT code, r²SCAN single point with Bader charges (32 atoms, 192 k-points, spin-polarised): 3.5 min on 16 vCPUs (AMD EPYC)."]}}